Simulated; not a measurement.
{"formula": "Ca2Ni4GeSi", "space_group": "P-3m1", "property": "relaxed structure and formation energy", "method": {"name": "r²SCAN", "program": "dft", "known_error": "On alloys and other crystals with few anions or none in our tests, it missed measured formation enthalpies by 0.05 eV per atom and volumes by 1.5% on average. Its competing phases and elements may have used any of our builds. Put on one zero, their energies agreed within 0.13 meV per atom in nine of ten, but about one magnetic run in fifty ended in another state."}, "notes": ["A learned potential took the relaxation's first steps, and DFT finished it. No distortion of lower symmetry was looked for, except any that an order of spins or orbitals brings, so the crystal may be unstable against one.", "The hull is built from a list of measured and predicted phases of these elements, in the same method. Most of those were relaxed by a learned potential and then loosely by DFT, which in a few left the potential's cell as it was.", "In our tests the cohesive energies of 22 transition metals missed by 0.4 eV per atom on average, and a compound carries its elements' errors in proportion.", "The states at the Fermi level are averaged over about 0.1 eV.", "A label such as Ni1 counts that element's sites, in the structure's order.", "Our list of phases has no other structure of this formula, so none was compared."], "structure": {"cell": {"a": 4.01, "c": 9.806}, "sites": [["Ca", "2d", "1/3", "2/3", 0.2516], ["Ni", "2d", "1/3", "2/3", 0.5371], ["Ni", "2d", "1/3", "2/3", 0.9614], ["Ge", "1a", 0, 0, 0], ["Si", "1b", 0, 0, 0.5]], "relaxed_in": "r²SCAN", "before_relaxation": {"source": "a calculated one from the Open Quantum Materials Database", "space_group": "P-3m1", "cell": {"a": 4.046, "c": 9.799}, "sites": [["Ca", "2d", "1/3", "2/3", 0.2517], ["Ni", "2d", "1/3", "2/3", 0.5398], ["Ni", "2d", "1/3", "2/3", 0.9582], ["Ge", "1a", 0, 0, 0], ["Si", "1b", 0, 0, 0.5]]}}, "values": {"formation_energy_eV_per_atom": -0.494, "energy_above_hull_meV_per_atom": 14, "cohesive_energy_eV_per_atom": 4.41, "band_gap_eV": 0.0, "states_at_fermi_level_per_eV_per_atom": 0.54, "unenhanced_sommerfeld_coefficient_mJ_per_K2_per_mol_of_atoms": 1.27, "density_g_per_cm3": 5.05, "volume_Å3_per_atom": 17.07, "magnetic_order": "none", "dimensions_of_bonding": 3, "is_polar": false, "nearest_neighbours_Å": {"Ni–Si": 2.34, "Ni–Ge": 2.35, "Ca–Ni": 2.8}, "neighbours": {"Ca": "8 Ni at 2.80 to 3.12 Å, 3 Si at 3.36 Å and 3 Ge at 3.38 Å", "Ni1": "3 Si at 2.34 Å, 3 Ni at 2.43 Å and 4 Ca (1 at 2.80 and 3 at 3.11 Å)", "Ni2": "3 Ge at 2.35 Å, 3 Ni at 2.44 Å and 4 Ca (1 at 2.85 and 3 at 3.12 Å)", "Ge": "6 Ni at 2.35 Å and 6 Ca at 3.38 Å [distorted icosahedron]", "Si": "6 Ni at 2.34 Å and 6 Ca at 3.36 Å [distorted icosahedron]"}, "lowest_mixture_of_other_formulas": [{"formula": "Ca2Ni7Si3", "space_group": "Cm", "share_of_atoms": 0.375, "formation_energy_eV_per_atom": -0.518, "structure_is_from": "our own calculations"}, {"formula": "Ca4Ni4Ge3", "space_group": "Cmcm", "share_of_atoms": 0.344, "formation_energy_eV_per_atom": -0.534, "structure_is_from": "the Materials Project"}, {"formula": "CaNi4Si", "space_group": "Cmmm", "share_of_atoms": 0.188, "formation_energy_eV_per_atom": -0.399, "structure_is_from": "our own calculations"}, {"formula": "CaNiGe", "space_group": "P2_1/c", "share_of_atoms": 0.094, "formation_energy_eV_per_atom": -0.585, "structure_is_from": "Alexandria"}], "energy_above_that_mixture_meV_per_atom": 14}, "notes_on_the_results": {"notes": ["The formation energy is relative to fcc Ca, ferromagnetic fcc Ni, diamond Ge and diamond Si.", "No lower state came from starting with parallel spins."]}, "run_times": {"relaxation_and_ground_state": ["The learned potential PET-OMat, first guess at the structure, which DFT may not use (8 atoms): 8 s on 4 vCPUs (AMD EPYC).", "r²SCAN single point, 5 runs (8 atoms): from 8 s (243 k-points, light settings) to 13 s (243 k-points, spin-polarised, light settings) on 4 vCPUs (AMD EPYC), summing to 56 s.", "r²SCAN relaxation, 2 runs (8 atoms, 6 steps): 8 s (324 k-points) and 13 s (576 k-points) on 16 vCPUs (AMD EPYC).", "r²SCAN single point with band energies (8 atoms, 400 k-points, bands at 206 k-points): 7 s on 16 vCPUs (AMD EPYC).", "Together these used 12 vCPU-minutes."]}}